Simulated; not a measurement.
{"formula": "Ni2AgGa2", "space_group": "P4/mbm", "property": "Bader charges", "method": {"name": "r²SCAN, with Bader's analysis of the density", "program": "our DFT code", "known_error": "In our tests on over 100 crystals, our DFT code's and VASP's mean charges of an element differed by 0.01 e in the median, and by about 0.3 e at most, in perchlorates, where our DFT code's match a calculation with all the electrons."}, "notes": ["A Bader charge is not an oxidation state: in a salt it's usually smaller, and in an alloy it also counts how the atoms share the space.", "Our own script averages the atoms' charges, and gives any maximum of the density on a bond between two like atoms of a non-metal or metalloid to those atoms.", "Electrons between the atoms, as in an electride, count as an atom's unless the density has a maximum there."], "values": {"mean_charges_e": {"Ni": -0.33, "Ag": -0.02, "Ga": 0.34}, "mean_basin_volumes_Å3": {"Ni": 12.4, "Ag": 16.3, "Ga": 12.6}}, "structure": {"cell": {"a": 6.984, "c": 2.721}, "sites": [["Ni", "4g", 0.1337, 0.6337, 0], ["Ag", "2a", 0, 0, 0], ["Ga", "4h", 0.3384, 0.8384, 0.5]], "relaxed_in": "r²SCAN", "starting_structure": "a calculated one from the Alexandria database"}, "ground_state": {"method": "r²SCAN", "program": "our DFT code", "energy_above_hull_meV_per_atom": 91, "magnetic_order": "none"}, "run_times": {"this_property": ["Our DFT code, r²SCAN single point with Bader charges (10 atoms, 648 k-points): 50 s on 4 vCPUs (Intel Xeon)."]}}